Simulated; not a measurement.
{"formula": "Bi2Ga2Al2O9", "space_group": "Pbam", "property": "lattice thermal conductivity", "of": {"temperature_K": 600}, "method": {"name": "the phonons' Boltzmann equation with three-phonon, four-phonon and isotope scattering, and wave-like tunnelling between branches, on forces from r²SCAN", "program": "The DFT code, phono3py 4.13 and FourPhonon 1.3, with our own scripts for the force constants", "known_error": "In our test of r²SCAN near 300 K on 44 crystals that are bonded in three dimensions, it lay typically 13% above single crystals' measured values and 50% above polycrystals', and one in ten was off by a factor of 2."}, "notes": ["The crystal is taken as perfectly ordered, and any mixing of its elements on one kind of site, as in a solid solution, would usually lower the conductivity, and greatly if their masses differ widely.", "The conductivity is a mean over directions, for the perfect lattice as it is at 0 K, whether or not that survives to this temperature.", "The force constants were fitted to the forces in 48 randomly displaced supercells, with Born charges found by perturbation theory with r²SCAN.", "The strongest bonds set the cubic forces' share, which says little of a loosely held atom.", "The carriers' medians are weighted by the heat that each mode carries, and that of the free path needn't be the product of the other two. These medians follow whichever modes still carry the heat, so more scattering can raise them.", "Branches are counted from the lowest at each wavevector.", "The phonons' mesh has 175 wavevectors, and a listed mode's share of the heat is that of all its equivalent wavevectors together. The modes nearest Γ also stand for the longer waves that the mesh misses, so their shares, and those of the lowest frequencies, depend on the mesh.", "Tunnelling between branches is in the conductivity, and is left out of the shares of the heat and of the medians.", "An element's sites are numbered in the order in which the structure lists them.", "Wavevectors q are in the reciprocal axes of the conventional cell.", "The vibrations are calculated without spin–orbit coupling, which can shift them with such heavy atoms.", "The remaining notes are on the crystal's structure and ground state.", "With spin–orbit coupling a gap in r²SCAN is usually too narrow, so it needn't be nearer the real one than the gap without."], "values": {"conductivity_W_per_m_K": 3.3, "conductivity_by_axis_W_per_m_K": {"a": 2.8, "b": 3.2, "c": 3.9}, "isotopically_pure_conductivity_W_per_m_K": 3.3, "conductivity_in_100_nm_grains_W_per_m_K": 2.5, "conductivity_by_axis_within_one_100_nm_grain_W_per_m_K": {"a": 2.1, "b": 2.3, "c": 3.1}, "frequency_below_which_heat_is_carried_in_100_nm_grains_cm-1": {"50%": 60, "90%": 284}, "percent_of_heat_by_the_lowest_three_branches_in_100_nm_grains": 51, "lattice_thermal_diffusivity_mm2_per_s": 1.1, "isochoric_heat_capacity_MJ_per_m3_K": 3.01, "heat_carriers": {"median_free_path_nm": 30, "median_speed_km_per_s": 2.6, "median_lifetime_ps": 11, "percent_of_heat_capacity_that_carries_half_the_heat": 0.43}, "frequency_below_which_heat_is_carried_cm-1": {"50%": 47, "90%": 229}, "percent_of_heat_by_frequency_cm-1": {"0 to 50": 54, "50 to 100": 20, "100 to 150": 4, "150 to 200": 9, "200 to 250": 3, "250 to 300": 3, "300 to 350": 1, "350 to 400": 1, "over 400": 4}, "percent_of_heat_by_branch": {"1": 24, "2": 26, "3": 14, "4": 3, "5": 1, "6": 3, "7 to 90": 29}, "modes_that_carry_the_most_heat": [{"branch": 3, "at": "q = (0, 0, 1/7)", "equivalent_wavevectors": 2, "frequency_cm-1": 46, "speed_km_per_s": 4.8, "lifetime_ps": 21, "percent_of_heat": 4.1}, {"branch": 3, "at": "q = (0, 1/5, 0)", "equivalent_wavevectors": 2, "frequency_cm-1": 41, "speed_km_per_s": 4.7, "lifetime_ps": 20, "percent_of_heat": 3.8}, {"branch": 1, "at": "q = (0, 1/5, 0)", "equivalent_wavevectors": 2, "frequency_cm-1": 27, "speed_km_per_s": 3.1, "lifetime_ps": 45, "percent_of_heat": 3.6}, {"branch": 2, "at": "q = (0, 1/5, 0)", "equivalent_wavevectors": 2, "frequency_cm-1": 29, "speed_km_per_s": 3.4, "lifetime_ps": 36, "percent_of_heat": 3.5}, {"branch": 2, "at": "q = (1/5, 0, 0)", "equivalent_wavevectors": 2, "frequency_cm-1": 30, "speed_km_per_s": 3.4, "lifetime_ps": 34, "percent_of_heat": 3.5}, {"branch": 2, "at": "q = (0, 0, 1/7)", "equivalent_wavevectors": 2, "frequency_cm-1": 27, "speed_km_per_s": 3.1, "lifetime_ps": 40, "percent_of_heat": 3.3}, {"branch": 1, "at": "q = (1/5, 1/5, 1/7)", "equivalent_wavevectors": 8, "frequency_cm-1": 38, "speed_km_per_s": 2.4, "lifetime_ps": 20, "percent_of_heat": 3.0}, {"branch": 3, "at": "q = (1/5, 0, 0)", "equivalent_wavevectors": 2, "frequency_cm-1": 40, "speed_km_per_s": 4.2, "lifetime_ps": 18, "percent_of_heat": 3.0}], "heat_capacity_weighted_anharmonic_linewidth_percent_of_frequency": 3.7, "cubic_forces_at_classical_thermal_displacements_percent_of_harmonic": 20, "four_phonon_percent_of_heat_carrying_phonons_scattering": 10, "tunnelling_percent_of_conductivity": 19}, "structure": {"cell": {"a": 7.843, "b": 8.255, "c": 5.833}, "sites": [["Bi", "4g", 0.1766, 0.3276, 0], ["Ga", "4e", 0, 0, 0.2614], ["Al", "4h", 0.1455, 0.6591, 0.5], ["O", "2d", 0, 0.5, 0.5], ["O", "4g", 0.1489, 0.0646, 0], ["O", "4h", 0.142, 0.0887, 0.5], ["O", "8i", 0.1272, 0.7863, 0.251]], "relaxed_in": "r²SCAN", "starting_structure": "a calculated one from the Alexandria database"}, "ground_state": {"method": "r²SCAN", "program": "dft", "energy_above_hull_meV_per_atom": 13, "magnetic_order": "none"}, "notes_on_the_results": {"notes": ["The conductivity would be 10% higher without four-phonon scattering, and unchanged in the relaxation-time approximation.", "Our own correction for the longest sound waves, which phono3py's mesh samples poorly, gives 16% of the conductivity.", "The grains' walls are taken to scatter every phonon. The conductivity in grains includes 0.63 W/(m K) of tunnelling, which was calculated again with the walls' scattering added to the modes' widths. The values by axis within one grain include tunnelling.", "Tunnelling isn't calculated again for the mean values without four-phonon scattering and with one isotope of each element, but is held at 0.63 W/(m K).", "By the fitted force constants, the lowest optical mode at Γ is 56 cm⁻¹, moving the atoms mostly along c, with 76% of its kinetic energy on Bi and 17% on O (12% on O1); and the lowest mode of the waves that double the cell, at q = (1/2, 0, 0), is 50 cm⁻¹, moving the atoms mostly along c, with 70% of its kinetic energy on Bi, 15% on O and 10% on Ga. A mode can be low because its atoms are heavy, so these shares needn't show which atom is held most loosely.", "A separate calculation of its harmonic spectrum, by frozen waves, found no imaginary mode at its own wavevectors.", "The remaining notes are on the crystal's structure and ground state.", "The crystal lies 13 meV per atom above another structure of this formula, one from the Materials Project in space group Pbam too but with its atoms arranged differently.", "Without spin–orbit coupling, a wide gap in r²SCAN of an oxide of Bi is typically within about 10% of the measured edge of absorption."]}, "run_times": {"this_property": ["Drawing of randomly displaced supercells: 3 s on 4 vCPUs (AMD EPYC).", "r²SCAN single point, 52 runs: from 11 s (90 atoms, 2×2×2 k-mesh) to 1.8 min (150 atoms, 2×2×2 k-mesh) on 16 vCPUs, summing to 27 min.", "r²SCAN DFPT permittivity and Born charges with their ground state (30 atoms, 24 k-points, further k-points of its own for the field's response): 20 s on 16 vCPUs (Intel Xeon).", "phono3py and FourPhonon, phonon Boltzmann transport with three-phonon scattering and randomly sampled four-phonon processes, after a fit of force constants to given forces (30 atoms, 175 three-phonon q-points): 7.2 min on 16 vCPUs (AMD EPYC).", "Together these used 9.3 vCPU-hours."]}}